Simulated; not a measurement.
{"formula": "Ba3MgSb2O9", "space_group": "P6_3/mmc", "property": "point defect", "of": {"defect": "Si on Sb's site"}, "method": {"name": "r²SCAN supercell at one k-point, searched from several starting structures in PBEsol, relaxed in VASP, given its energies by single points in our DFT code, corrected for its size, and set against HSE06's band edges", "program": "VASP 6.6.1 for the supercells' structures, with our DFT code for their energies, our DFT code for the band edges and the permittivity, and pydefect 0.10.1 for the correction", "known_error": "Twenty-four acceptors' levels were 0.26 eV from measured ones on average, and mostly too deep, and localised holes were up to 0.8 eV too deep; formation energies were 0.5 eV off for Schottky and Frenkel pairs, nearly all in halides, and a like calculation of neutral oxygen vacancies was 0.8 eV off. All those tests but the oxygen vacancies' had VASP's energies for the supercells, and not our DFT code's. The cells weren't relaxed again in our DFT code, which would usually change the energies only slightly. A capture's relaxation and emission peak are more sensitive to that."}, "notes": ["Charges from +3 to −1 were calculated, in a supercell of 90 atoms whose images lie 10.1 Å apart. There, at one mean-value k-point, away from Γ, VASP relaxed 17 defect structures with PBEsol, and then, with r²SCAN, the best at each charge that the defect held. A relaxation stops, often at its first step in the second functional, once it is predicted to gain under 4 meV more in the first or 8 meV in the second, and that gain is counted. One that runs out of steps may have up to 50 meV left. The size correction (after Kumagai and Oba) uses a static permittivity of 16 to 20 by axis.", "This Si has no valence electron left to give once the defect's charge is −1, so at +1 the further holes are on the host's atoms. Only the nearest neighbours are listed, so longer bonds may be left out. HSE06 often makes so wide a gap too narrow, by a few tenths of an eV or, in the widest, by over 2 eV, so levels may lie further from one edge or both than is given, and one just inside the true gap may be missed. The edges' error also passes into the formation energies of charged states, and of those with a shallow or localised carrier.", "The remaining notes are on the crystal's structure and ground state.", "The gap in r²SCAN is typically 20 to 30% too narrow, by our tests."], "caution": "Some of these results are doubtful; see the notes after them.", "structure": {"cell": {"a": 5.859, "c": 14.459}, "sites": [["Ba", "2b", 0, 0, 0.25], ["Ba", "4f", "1/3", "2/3", 0.0891], ["Mg", "2a", 0, 0, 0], ["Sb", "4f", "1/3", "2/3", 0.6512], ["O", "6h", 0.5185, 0.037, 0.25], ["O", "12k", 0.1692, 0.3384, 0.5837]], "relaxed_in": "r²SCAN", "starting_structure": "a measured one from the Crystallography Open Database"}, "values": {"host_band_gap_eV": 4.82, "stable_charges": [1, 0, -1], "further_charges_may_be_stable": true, "transition_levels": [{"charges": "+1/0", "above_valence_band_eV": null, "below_conduction_band_eV": null}, {"charges": "0/-1", "above_valence_band_eV": 1.9, "below_conduction_band_eV": 2.91, "kind": "hole localised at the defect"}], "formation_energy_with_fermi_level_at_valence_band_top_eV": {"+1": null, "0": 1.94, "-1": 3.84}, "formation_energy_with_fermi_level_in_mid_gap_eV": 1.43, "growth_for_these_energies": {"favours_the_defect": "most", "chemical_potentials_from_elements_at_0_K_eV": {"Si": -7.66, "Sb": -3.54}, "in_equilibrium_with": ["O₂ gas at 1000 K and 1 bar", "solid MgO from the Materials Project", "solid Ba₂SiO₄ from the Materials Project", "solid Ba₂MgSi₂O₇ from the Materials Project"]}, "unpaired_electrons": {"+1": null, "0": 1, "-1": 0}, "capture_of_a_carrier": {"charge_before": 0, "captures": "electron", "zero_phonon_line_eV": 2.91, "relaxation_energy_eV": 1.35, "mean_phonon_energy_meV": 62, "huang_rhys_factor": null, "classical_barrier_to_nonradiative_capture_eV": 0.45, "emission_peak_if_radiative_eV": 1.56, "emission_width_at_300_K_eV": 0.75}}, "ground_state": {"method": "r²SCAN", "program": "our DFT code", "energy_above_hull_meV_per_atom": 0, "magnetic_order": "none"}, "notes_on_the_results": {"notes": ["Aligned by the mean electrostatic potential, HSE06's valence-band top lies 0.83 eV below r²SCAN's, and its conduction-band bottom 0.29 eV above r²SCAN's, whose gap is 3.70 eV with the supercell's settings. These values leave out spin–orbit coupling, which hardly changes the ground state's gap. Unless it is said below, a deep level stays put while those edges move, so its depth changes by that edge's shift.", "The formation energies and levels are from single points in our DFT code with r²SCAN, at the same k-point, on the structures that VASP relaxed: the perfect cell's and the defect's at charges of +3, +2, +1, 0 and −1, and also as the trapped hole distorts it. The elements' energies are our DFT code's too, as the chemical potentials are. The structures, the spins, the orbitals that decide which states count and the relaxation that follows a capture are VASP's. So are r²SCAN's own gap and band edges above, and the energy by which the perfect crystal traps a carrier, which therefore compares only roughly with the energies here.", "The level (+1/0) isn't settled, since if the localised hole comes out too deep, it comes out too near the valence band. At the level (0/−1) the hole is localised on a pair of O that were 2.63 Å apart. Its energy is taken from the orbital that it empties, in the distorted cell with that orbital filled, since r²SCAN would spread it out, and moves with the valence-band top from r²SCAN to HSE06.", "At a charge of −1, it has 6 O at 1.74 to 2.02 Å, where Sb had 6 O at 1.93 to 2.07 Å. At a charge of +1, it has 5 O at 1.62 to 1.78 Å, where Sb had 6 O at 1.93 to 2.07 Å (of which 1 O is now 2.73 Å away), and lies 0.5 Å off the site, and two O have formed a bond of 1.55 Å. At a charge of 0 the defect has the localised hole. It is shared by two O, which close from 2.63 to 2.26 Å and hold 44% of its orbital each. A bond breaks between one O and one Si, which part from 1.97 to 2.66 Å.", "At a charge of 0 the defect can capture an electron from the conduction-band bottom, which frees 2.91 eV. The atoms then move, by 5.3 amu^½ Å in mass-weighted distance, and give 1.35 eV to phonons, so the emission peaks at 1.56 eV. Of that relaxation, 0.37 eV is the correction for the cell's size, mostly for the ions' polarisation beyond it. The motion and its forces are only those within the cell. By the forces that set off that motion, the phonons' mean energy is 62 meV, and so the Huang–Rhys factor is 22. That makes the band 0.68 eV wide at half its height in the cold, and 0.75 eV at 300 K. The two states' parabolas cross 0.45 eV up, which is the classical barrier to capture without light. Any error in HSE06's gap passes into these energies. Stiff modes rule the phonons' mean energy, and far softer ones the atoms' motion, so that Huang–Rhys factor can't be trusted. The electron is taken from its band's edge, though by this method it first traps itself in this crystal, by 0.42 eV, which would lower the zero-phonon line by as much. In our tests in GaN, this method's emission peaks were 0.15 to 0.9 eV too low.", "A state at a charge of +2 isn't counted, since this method can't put a further, loosely held hole on the same footing as the trapped first one.", "By this method a hole also traps itself in the perfect crystal, by 0.45 eV, so no more than the rest of its depth binds it to the defect.", "O₂ is taken as no richer than at 1000 K and 1 bar, and all else is at 0 K. With the Fermi level less than 0.98 eV below the conduction-band bottom its energy is below zero, so it would form until it had pushed the Fermi level back.", "With two or more holes, this defect may have a lower structure than the search found, since two O atoms can then bond, and not every pair was tried. So the values that this is likeliest to change aren't given, and the others are for the structures that were found."]}, "run_times": {"this_property": ["Our DFT code, HSE06 single point with band energies (30 atoms, 32 k-points, bands at 1 k-point): 1.9 min on 16 vCPUs (AMD EPYC).", "Our DFT code, r²SCAN single point with band energies (30 atoms, 50 k-points, bands at 4 k-points): 24 s on 4 vCPUs (AMD EPYC).", "Our DFT code, r²SCAN DFPT Γ-point phonons, permittivity and Born charges with their ground state (30 atoms, 32 k-points, further k-points of its own for the field's response): 2.5 min on 16 vCPUs (Intel Xeon).", "pydefect, finite-size charge corrections, 29 runs: 2 to 4 s each on 4 vCPUs, summing to 81 s.", "Our DFT code, r²SCAN single point, 7 runs (90 atoms, 1 k-point): from 45 s to 3.2 min (spin-polarised, charged cell) on 4 vCPUs (Intel Xeon), summing to 12 min.", "Our DFT code, r²SCAN single point with band energies (30 atoms, 50 k-points, bands at 13 k-points): 27 s on 4 vCPUs (Intel Xeon).", "Its runs, timed or not, include those on the perfect crystal, and any on an element, but not those behind its hull of competing phases."]}}